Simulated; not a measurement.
{"formula": "Tl3Pm2TmSe6", "space_group": "C2/m", "property": "band gap", "method": {"name": "HSE06, without phonons or spin–orbit coupling, but for the values that name the coupling", "program": "our DFT code", "known_error": "In our tests on six semiconductors with 4f electrons in the core, HSE06's gap was narrower than the measured one, mostly an edge of absorption, by 0.35 eV on average and by up to 0.6."}, "notes": ["HSE06's band edges were sought on its k-mesh, at points where the ground state's bands lie at or near their edges, and where its own levels pointed to a narrower gap. So a place that symmetry doesn't fix is usually taken from those bands, and is only rough.", "Real 4f levels can lie within the gap, and absorb light below it.", "Coordinates of k are in the reciprocal axes of the conventional cell.", "The remaining notes are on the crystal's structure and ground state.", "Pm and Tm are calculated as trivalent, with their 4f electrons held in the core, so those moments and levels are left out. Their PAW files are pslibrary's, regenerated with an added f projector that was set by agreement with VASP.", "Tm's empty 4f level may really lie below the conduction band, and narrow the gap.", "The ground state's values with spin–orbit coupling are our DFT code's without it, plus the changes that VASP finds in r²SCAN, since our DFT code can't add it with our PAW files that hold 4f electrons in the core."], "values": {"band_gap_eV": 1.66, "gap_type": "indirect", "valence_top_at": "zone-boundary point k = (0, 0, 0.5)", "conduction_bottom_at": "near k = (0.34, 1, −0.43)", "least_direct_gap_eV": 2.18, "least_direct_gap_at": "zone-boundary point k = (0, 0, 0.5)", "band_gap_with_spin_orbit_eV": 1.6, "least_direct_gap_with_spin_orbit_eV": 2.02}, "structure": {"cell": {"a": 7.259, "b": 12.565, "c": 8.052, "beta": 107.47}, "sites": [["Tl", "2a", 0, 0, 0], ["Tl", "4g", 0, 0.3309, 0], ["Pm", "4h", 0, 0.1664, 0.5], ["Tm", "2d", 0, 0.5, 0.5], ["Se", "4i", 0.2473, 0, 0.7108], ["Se", "8j", 0.2306, 0.3386, 0.7078]], "relaxed_in": "r²SCAN+rVV10", "starting_structure": "a calculated one from the Alexandria database"}, "ground_state": {"method": "r²SCAN+rVV10", "program": "our DFT code", "energy_above_hull_meV_per_atom": 3, "band_gap_eV": 1.36, "band_gap_with_spin_orbit_eV": 1.3, "magnetic_order_without_4f_moments": "none"}, "notes_on_the_results": {"notes": ["The gap with spin–orbit coupling is HSE06's, less the 0.06 eV that the coupling takes from the gap in VASP's r²SCAN on this structure. That is only an estimate. The least direct gap with it is estimated in the same way. The coupling can't be added in our DFT code, since our PAW files with 4f electrons in the core are only scalar-relativistic."]}, "run_times": {"this_property": ["Our DFT code, HSE06 single point with band energies (12 atoms, 45 k-points, bands at 7 k-points): 10 min on 16 vCPUs (Intel Xeon)."]}}